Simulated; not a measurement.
{"series": "P between the atoms in Ge, at each charge, as a scatterer of heat", "what_changes": "the charge", "about": "These values are gathered from the members' own records, and the series may have further members that aren't given here. A pair of members is compared in the methods that have both. The methods disagree on it if two put it in opposite orders, each by more than any stated margin, and it's otherwise too close to tell if one is within that margin. Signs are counted likewise. A percentage is null where the mean size is within the margin. Agreement between methods doesn't show that they're right.", "quantities": [{"quantity": "the thermal resistivity that 1e20 defects per cm³ add at 300 K, in m K/kW", "methods_and_checks": ["Each value is from VASP's force constants in that method, our T-matrix for one defect, and phono3py's Boltzmann equation, with our own sum over the three lowest branches. HSE06 and PBEsol take part of their force constants from r²SCAN, so the three aren't independent. Scattering by free carriers is left out, and for dopants that give them the measured added resistivity is typically four times r²SCAN's. For other impurities r²SCAN's is typically off by a factor of 1.6, either way. Both missed our pass mark of 1.5. Defects nearly always lower the conductivity, so the tally of signs says little here."], "members": [{"member": "a charge of +1", "note": "It's rough in r²SCAN and PBEsol, for a reason that its own record gives.", "r²SCAN": 35.7, "HSE06": 33.1, "PBEsol": 39.3}, {"member": "a charge of −1", "note": "It's rough in every method, for a reason that its own record gives.", "r²SCAN": 12.9, "HSE06": 11.2, "PBEsol": 25.1}], "agreement": {"all methods": {"on_each_member's_sign": {"agree": 2, "disagree": 0}, "on_each_pair's_order": {"agree": 1, "disagree": 0}}, "HSE06 against r²SCAN": {"on_each_member's_sign": {"agree": 2, "disagree": 0}, "on_each_pair's_order": {"agree": 1, "disagree": 0}, "mean_difference": -2.15, "mean_absolute_difference_as_percent_of_the_mean_size": 8.8, "mean_absolute_difference_in_changes_between_members_as_percent_of_their_mean_size": 3.9}, "PBEsol against r²SCAN": {"on_each_member's_sign": {"agree": 2, "disagree": 0}, "on_each_pair's_order": {"agree": 1, "disagree": 0}, "mean_difference": 7.9, "mean_absolute_difference_as_percent_of_the_mean_size": 32.5, "mean_absolute_difference_in_changes_between_members_as_percent_of_their_mean_size": 37.7}}}, {"quantity": "the fall in the conductivity, as a mean over directions, at 300 K with 1e20 defects per cm³, in per cent", "methods_and_checks": ["Each value is from VASP's force constants in that method, our T-matrix for one defect, and phono3py's Boltzmann equation, with our own sum over the three lowest branches. HSE06 and PBEsol take part of their force constants from r²SCAN, so the three aren't independent. Scattering by free carriers is left out, and for dopants that give them the measured added resistivity is typically four times r²SCAN's. For other impurities r²SCAN's is typically off by a factor of 1.6, either way. Both missed our pass mark of 1.5. Defects nearly always lower the conductivity, so the tally of signs says little here."], "members": [{"member": "a charge of +1", "note": "It's rough in r²SCAN and PBEsol, for a reason that its own record gives.", "r²SCAN": 67.4, "HSE06": 67.8, "PBEsol": 65.6}, {"member": "a charge of −1", "note": "It's rough in every method, for a reason that its own record gives.", "r²SCAN": 42.8, "HSE06": 41.6, "PBEsol": 54.9}], "agreement": {"margin": 1.0, "all methods": {"on_each_member's_sign": {"agree": 2, "disagree": 0}, "on_each_pair's_order": {"agree": 1, "disagree": 0}}, "HSE06 against r²SCAN": {"on_each_member's_sign": {"agree": 2, "disagree": 0}, "on_each_pair's_order": {"agree": 1, "disagree": 0}, "mean_difference": -0.4, "mean_absolute_difference_as_percent_of_the_mean_size": 1.5, "mean_absolute_difference_in_changes_between_members_as_percent_of_their_mean_size": 6.5}, "PBEsol against r²SCAN": {"on_each_member's_sign": {"agree": 2, "disagree": 0}, "on_each_pair's_order": {"agree": 1, "disagree": 0}, "mean_difference": 5.15, "mean_absolute_difference_as_percent_of_the_mean_size": 12.6, "mean_absolute_difference_in_changes_between_members_as_percent_of_their_mean_size": 56.5}}}]}